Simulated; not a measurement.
{"material": "MgAu on GaN(10-10)", "family": "contacts to nitride semiconductors", "design": {"semiconductor": "GaN", "face": "(10-10)", "contact": "MgAu"}, "name": "MgAu on GaN(10-10)", "semiconductor": "GaN", "semiconductor_face": "(10-10)", "contact": "MgAu", "contact_structure": "relaxed from COD 1510230", "contact_space_group": "Pm-3m", "spin": "none, so any magnetic order is left out", "terminating_element": null, "segregated_element": null, "method": "Periodic cells of alternating semiconductor and contact, each with two interfaces and its own orientation of the contact, which takes the strain. The learned potential PET-MAD chose each cell's endings and arrangement. Our DFT code then relaxed all but the semiconductor's middle in r²SCAN (PAW, 480 eV). A barrier joins r²SCAN's Fermi level to the bulk's HSE06 band edges through the electrostatic potential in that middle, with spin–orbit coupling in the valence edge. It and the interface energy are means of the cell's two interfaces. The interface energy is against the bulk semiconductor and the strained contact, whose strain energy is the learned potential's, at the chemical potentials given, which are in the middle of any range that is left free, and against the pure element for any added atoms. That with no reservoir has each cell at the potentials that favour it least, of those that the two crystals allow. A relaxation has settled once its forces are under 0.12 eV/Å and the next step promises under 0.03 eV, or once they are under 0.35 eV/Å and two steps have gained under 0.03 eV.", "check_against_measurements": {"summary": "This method failed its comparison with measurements on such contacts. Against published electron barriers of 13 contacts on GaN and AlN, it was 1.16 eV off (root mean square), though studies of n-type and p-type layers differ by more than that among themselves. Within one study, the difference between two contacts was 1.00 eV off, which is worse than the 0.42 eV of predicting none. AlGaN₂, BN, most compounds and interface energies are unchecked. That comparison came before the search was made to favour stoichiometric faces, and a rerun of most of its cases was still worse than predicting none. The calculated gaps of GaN and AlN are 3.15 and 5.61 eV, against a measured 3.43 (Liu et al., MRS Proceedings) and 6.02 (Physical Review B 82, 075208, 2010). So these values are this method's, and aren't known to be a real contact's.", "properties": {}}, "notes": ["every interface is clean and at 0 K; the search lets the outer 3 to 4 Å of each crystal mix, which for a reactive metal can take up most or all of the contact, as that may be only 11 Å thick", "the search is short and can miss the lowest arrangement, and the barriers have no image lowering or band bending", "the k-mesh is shifted to leave out the zone's centre, so states at a band's very edge aren't sampled; a negative barrier means that the Fermi level lies in the band, and its size is rough", "VASP supplied the band edges' small steps from the k-mesh to the true extrema, and the spin–orbit shift", "in choosing the cells, any more or less N than a stoichiometric face has was priced at whichever end of the semiconductor's range of chemical potentials favours it least"], "caution": "Some of these results are doubtful; see the notes after them.", "electron_barrier_eV": 1.04, "hole_barrier_eV": 2.12, "hse06_band_gap_eV": 3.15, "interface_energy_J_per_m2": 1.18, "interface_energy_with_no_reservoir_J_per_m2": 1.26, "values_are": "means over the cells", "cells_without_a_result": 0, "barrier_standard_error_eV": 0.27, "barrier_standard_error_is": "from the 0.27 eV by which such a contact's cells usually scatter", "chemical_potentials_against_the_elements_eV": {"Ga": -0.65, "N": -0.65, "Mg": -0.61, "Au": -0.61}, "cells": [{"contact_face": "(100)", "contact_strains_percent": [5.8, -2.5], "area_angstrom2": 66.2, "formula": "Au26Ga64Mg27N64", "electron_barrier_eV": 1.04, "hole_barrier_eV": 2.12, "interface_energy_J_per_m2": 1.18, "rough_electron_barriers_at_the_semiconductors_upper_and_lower_faces_from_the_field_in_its_middle_eV": [0.91, 1.16], "k_mesh": [4, 4, 1], "largest_force_eV_per_angstrom": 0.074, "relaxation_settled": true, "thickest_mixed_layer_angstrom": 2.2, "contact_atoms": 53, "contact_atoms_over_3.6_angstrom_from_the_semiconductors": 33, "structure_from_the_learned_potential": {"lattice_angstrom": [[6.377, 0.0, 0.0], [0.0, 10.388, 0.0], [-0.203, 0.886, 36.674]], "species": ["Mg", "Mg", "Mg", "Mg", "Mg", "Mg", "Au", "Au", "Au", "Au", "Au", "Au", "Ga", "Mg", "Mg", "Mg", "Mg", "N", "Mg", "N", "N", "N", "Ga", "Ga", "Ga", "N", "N", "N", "Ga", "N", "Ga", "Ga", "Ga", "Ga", "Ga", "N", "Ga", "Ga", "N", "N", "N", "N", "N", "N", "N", "Ga", "Ga", "Ga", "Ga", "Ga", "N", "Ga", "N", "Ga", "N", "Ga", "N", "Ga", "N", "Ga", "N", "Ga", "N", "Ga", "N", "Ga", "N", "Ga", "N", "Ga", "N", "Ga", "N", "Ga", "N", "Ga", "N", "Ga", "N", "Ga", "N", "Ga", "N", "Ga", "N", "Ga", "N", "Ga", "N", "Ga", "N", "Ga", "N", "Ga", "N", "Ga", "N", "Ga", "N", "Ga", "N", "Ga", "N", "Ga", "N", "Ga", "N", "Ga", "N", "Ga", "N", "Ga", "N", "Ga", "Ga", "Ga", "Ga", "N", "N", "N", "N", "N", "N", "N", "N", "Ga", "Ga", "Ga", "Ga", "Ga", "Ga", "Ga", "Ga", "N", "N", "N", "N", "N", "Ga", "Ga", "N", "Ga", "Ga", "N", "N", "Mg", "Mg", "Mg", "Mg", "Au", "Au", "Au", "Au", "Au", "Au", "Au", "Au", "Mg", "Mg", "Mg", "Mg", "Mg", "Mg", "Au", "Au", "Au", "Au", "Au", "Au", "Mg", "Mg", "Mg", "Mg", "Mg", "Mg", "Au", "Au", "Au", "Au", "Au", "Au"], "cartesian_positions_angstrom": [[3.405, 5.534, -15.303], [0.178, 5.54, -15.258], [0.256, 9.213, -14.954], [0.259, 1.967, -14.964], [3.366, 9.16, -14.93], [3.365, 2.025, -14.923], [5.052, 7.34, -13.812], [5.07, 3.791, -13.746], [1.751, 7.144, -13.655], [1.758, 4.009, -13.617], [1.778, 0.362, -12.849], [4.9, 0.446, -12.825], [3.658, 5.614, -12.461], [0.107, 8.535, -11.822], [3.312, 8.507, -11.816], [0.194, 2.527, -11.791], [3.348, 2.641, -11.752], [1.612, 3.059, -10.262], [1.608, 5.139, -10.228], [1.604, 8.431, -10.221], [4.793, 8.464, -10.225], [4.788, 3.15, -10.163], [4.805, 10.416, -10.122], [1.624, 10.402, -10.119], [4.713, 5.125, -10.085], [6.31, 5.82, -9.277], [0.021, 0.634, -9.207], [3.211, 0.63, -9.196], [6.357, 7.742, -9.199], [3.19, 5.837, -9.155], [3.2, 7.749, -9.176], [0.023, 2.597, -9.143], [3.166, 2.586, -9.123], [6.365, 5.212, -7.401], [0.006, 10.369, -7.348], [6.376, 8.417, -7.382], [3.182, 5.207, -7.342], [3.197, 10.373, -7.337], [3.189, 8.429, -7.365], [0.006, 3.246, -7.349], [3.183, 3.24, -7.331], [1.597, 0.637, -6.446], [4.792, 0.639, -6.445], [1.575, 5.832, -6.448], [4.786, 5.828, -6.433], [1.592, 7.783, -6.438], [4.784, 7.779, -6.434], [4.787, 2.599, -6.424], [1.591, 2.598, -6.414], [4.784, 0.0, -4.592], [4.783, 8.433, -4.608], [4.786, 5.195, -4.593], [4.783, 3.237, -4.6], [1.595, -0.001, -4.592], [1.593, 8.431, -4.61], [1.59, 5.199, -4.598], [1.593, 3.24, -4.596], [3.188, 7.792, -3.682], [3.188, 5.836, -3.682], [3.188, 2.599, -3.682], [3.188, 0.642, -3.682], [6.377, 7.792, -3.682], [6.377, 5.836, -3.682], [6.377, 2.599, -3.682], [6.377, 0.642, -3.682], [6.377, 0.002, -1.841], [6.377, 8.433, -1.841], [6.377, 5.196, -1.841], [6.377, 3.239, -1.841], [3.188, 0.002, -1.841], [3.188, 8.433, -1.841], [3.188, 5.196, -1.841], [3.188, 3.239, -1.841], [4.783, 7.792, -0.92], [4.783, 5.836, -0.92], [4.783, 2.599, -0.92], [4.783, 0.642, -0.92], [1.594, 7.792, -0.92], [1.594, 5.836, -0.92], [1.594, 2.599, -0.92], [1.594, 0.642, -0.92], [1.594, 0.002, 0.92], [1.594, 8.433, 0.92], [1.594, 5.196, 0.92], [1.594, 3.239, 0.92], [4.783, 0.002, 0.92], [4.783, 8.433, 0.92], [4.783, 5.196, 0.92], [4.783, 3.239, 0.92], [6.377, 7.792, 1.841], [6.377, 5.836, 1.841], [6.377, 2.599, 1.841], [6.377, 0.642, 1.841], [3.188, 7.792, 1.841], [3.188, 5.836, 1.841], [3.188, 2.599, 1.841], [3.188, 0.642, 1.841], [3.188, 0.002, 3.682], [3.188, 8.433, 3.682], [3.188, 5.196, 3.682], [3.188, 3.239, 3.682], [6.377, 0.002, 3.682], [6.377, 8.433, 3.682], [6.377, 5.196, 3.682], [6.377, 3.239, 3.682], [1.595, 7.791, 4.593], [1.594, 5.835, 4.612], [1.595, 2.603, 4.593], [1.594, 0.646, 4.594], [4.783, 7.791, 4.593], [4.782, 5.835, 4.612], [4.783, 2.603, 4.593], [4.782, 0.646, 4.594], [1.594, 10.386, 6.407], [4.783, 10.386, 6.407], [4.783, 5.197, 6.44], [1.595, 5.197, 6.439], [1.595, 3.243, 6.447], [4.784, 3.243, 6.447], [4.783, 8.43, 6.449], [1.595, 8.43, 6.449], [6.377, 0.654, 7.32], [3.188, 0.654, 7.32], [3.188, 5.83, 7.38], [6.377, 5.83, 7.38], [0.002, 2.61, 7.353], [3.19, 2.61, 7.353], [3.189, 7.783, 7.355], [6.378, 7.783, 7.354], [6.378, 10.398, 9.109], [3.19, 10.398, 9.109], [3.19, 5.186, 9.205], [6.378, 5.187, 9.205], [6.378, 8.451, 9.208], [3.189, 8.451, 9.208], [3.191, 3.229, 9.224], [0.002, 3.229, 9.224], [1.594, 0.575, 10.17], [4.784, 7.846, 10.152], [1.595, 7.846, 10.152], [4.783, 0.575, 10.17], [4.785, 2.555, 10.196], [1.596, 2.555, 10.195], [1.595, 5.878, 10.219], [4.783, 5.877, 10.218], [0.001, 0.074, 11.766], [3.187, 0.075, 11.765], [3.193, 5.934, 11.839], [0.002, 5.934, 11.839], [6.38, 3.04, 12.355], [3.188, 3.039, 12.354], [4.785, 8.26, 12.818], [1.598, 8.258, 12.823], [1.598, 1.091, 13.822], [4.784, 1.092, 13.814], [1.597, 4.919, 13.874], [4.785, 4.914, 13.878], [3.194, 6.69, 15.128], [3.194, 9.706, 15.067], [-0.001, 6.689, 15.127], [0.001, 9.71, 15.065], [3.19, 2.988, 15.24], [0.004, 2.983, 15.239], [1.592, 8.234, 16.838], [1.591, 4.756, 16.814], [1.602, 1.182, 16.763], [4.792, 8.24, 16.851], [4.791, 4.744, 16.82], [4.783, 1.183, 16.755], [0.005, 6.466, 18.385], [0.004, 2.91, 18.352], [0.005, 9.991, 18.423], [3.19, 6.467, 18.367], [3.192, 2.931, 18.346], [3.19, 9.971, 18.416], [1.591, 8.275, 19.979], [1.592, 4.608, 19.92], [1.63, 1.292, 20.044], [4.788, 8.278, 19.931], [4.789, 4.606, 19.892], [4.766, 1.295, 20.08]]}, "structure_relaxed_in_r2scan": {"lattice_angstrom": [[6.377, 0.0, 0.0], [0.0, 10.388, 0.0], [-0.245, 1.022, 36.722]], "species": ["Mg", "Mg", "Mg", "Mg", "Mg", "Mg", "Au", "Au", "Au", "Au", "Au", "Au", "Ga", "Mg", "Mg", "Mg", "Mg", "N", "Mg", "N", "N", "N", "Ga", "Ga", "Ga", "N", "N", "N", "Ga", "N", "Ga", "Ga", "Ga", "Ga", "Ga", "N", "Ga", "Ga", "N", "N", "N", "N", "N", "N", "N", "Ga", "Ga", "Ga", "Ga", "Ga", "N", "Ga", "N", "Ga", "N", "Ga", "N", "Ga", "N", "Ga", "N", "Ga", "N", "Ga", "N", "Ga", "N", "Ga", "N", "Ga", "N", "Ga", "N", "Ga", "N", "Ga", "N", "Ga", "N", "Ga", "N", "Ga", "N", "Ga", "N", "Ga", "N", "Ga", "N", "Ga", "N", "Ga", "N", "Ga", "N", "Ga", "N", "Ga", "N", "Ga", "N", "Ga", "N", "Ga", "N", "Ga", "N", "Ga", "N", "Ga", "N", "Ga", "N", "Ga", "Ga", "Ga", "Ga", "N", "N", "N", "N", "N", "N", "N", "N", "Ga", "Ga", "Ga", "Ga", "Ga", "Ga", "Ga", "Ga", "N", "N", "N", "N", "N", "Ga", "Ga", "N", "Ga", "Ga", "N", "N", "Mg", "Mg", "Mg", "Mg", "Au", "Au", "Au", "Au", "Au", "Au", "Au", "Au", "Mg", "Mg", "Mg", "Mg", "Mg", "Mg", "Au", "Au", "Au", "Au", "Au", "Au", "Mg", "Mg", "Mg", "Mg", "Mg", "Mg", "Au", "Au", "Au", "Au", "Au", "Au"], "cartesian_positions_angstrom": [[3.454, 5.515, -15.319], [0.225, 5.477, -15.279], [0.316, 9.124, -14.931], [0.296, 1.954, -14.999], [3.412, 9.074, -14.939], [3.404, 1.952, -14.986], [5.109, 7.277, -13.795], [5.057, 3.737, -13.79], [1.781, 7.033, -13.599], [1.84, 3.936, -13.684], [1.828, 0.378, -12.814], [4.906, 0.452, -12.805], [3.715, 5.59, -12.448], [0.134, 8.469, -11.816], [3.324, 8.426, -11.808], [0.23, 2.615, -11.812], [3.382, 2.71, -11.748], [1.609, 3.103, -10.24], [1.614, 5.185, -10.223], [1.602, 8.447, -10.193], [4.791, 8.482, -10.208], [4.782, 3.175, -10.142], [4.806, 10.442, -10.151], [1.625, 10.424, -10.146], [4.693, 5.168, -10.134], [6.302, 5.842, -9.267], [0.023, 0.65, -9.208], [3.209, 0.647, -9.196], [6.354, 7.762, -9.194], [3.188, 5.866, -9.126], [3.197, 7.772, -9.166], [0.016, 2.618, -9.156], [3.165, 2.608, -9.129], [6.359, 5.222, -7.415], [0.005, 10.383, -7.368], [6.373, 8.432, -7.365], [3.178, 5.22, -7.344], [3.195, 10.389, -7.354], [3.188, 8.447, -7.345], [0.003, 3.258, -7.34], [3.18, 3.253, -7.319], [1.595, 0.648, -6.444], [4.792, 0.649, -6.444], [1.568, 5.842, -6.438], [4.786, 5.838, -6.423], [1.589, 7.791, -6.441], [4.782, 7.786, -6.435], [4.785, 2.608, -6.432], [1.587, 2.607, -6.421], [4.784, 0.003, -4.603], [4.783, 8.437, -4.598], [4.786, 5.196, -4.6], [4.783, 3.239, -4.592], [1.594, 0.001, -4.603], [1.593, 8.435, -4.6], [1.588, 5.2, -4.606], [1.593, 3.242, -4.588], [3.188, 7.792, -3.682], [3.188, 5.836, -3.682], [3.188, 2.599, -3.682], [3.188, 0.642, -3.682], [6.377, 7.792, -3.682], [6.377, 5.836, -3.682], [6.377, 2.599, -3.682], [6.377, 0.642, -3.682], [6.377, 0.002, -1.841], [6.377, 8.433, -1.841], [6.377, 5.196, -1.841], [6.377, 3.239, -1.841], [3.188, 0.002, -1.841], [3.188, 8.433, -1.841], [3.188, 5.196, -1.841], [3.188, 3.239, -1.841], [4.783, 7.792, -0.92], [4.783, 5.836, -0.92], [4.783, 2.599, -0.92], [4.783, 0.642, -0.92], [1.594, 7.792, -0.92], [1.594, 5.836, -0.92], [1.594, 2.599, -0.92], [1.594, 0.642, -0.92], [1.594, 0.002, 0.92], [1.594, 8.433, 0.92], [1.594, 5.196, 0.92], [1.594, 3.239, 0.92], [4.783, 0.002, 0.92], [4.783, 8.433, 0.92], [4.783, 5.196, 0.92], [4.783, 3.239, 0.92], [6.377, 7.792, 1.841], [6.377, 5.836, 1.841], [6.377, 2.599, 1.841], [6.377, 0.642, 1.841], [3.188, 7.792, 1.841], [3.188, 5.836, 1.841], [3.188, 2.599, 1.841], [3.188, 0.642, 1.841], [3.188, 0.002, 3.682], [3.188, 8.433, 3.682], [3.188, 5.196, 3.682], [3.188, 3.239, 3.682], [6.377, 0.002, 3.682], [6.377, 8.433, 3.682], [6.377, 5.196, 3.682], [6.377, 3.239, 3.682], [1.594, 7.788, 4.601], [1.594, 5.834, 4.602], [1.593, 2.599, 4.598], [1.594, 0.642, 4.589], [4.783, 7.788, 4.601], [4.783, 5.833, 4.603], [4.784, 2.599, 4.598], [4.783, 0.642, 4.589], [1.594, 10.378, 6.416], [4.783, 10.378, 6.416], [4.784, 5.187, 6.442], [1.593, 5.187, 6.442], [1.592, 3.235, 6.434], [4.785, 3.235, 6.434], [4.784, 8.422, 6.445], [1.593, 8.423, 6.446], [6.377, 0.643, 7.316], [3.189, 0.642, 7.315], [3.188, 5.826, 7.361], [6.377, 5.822, 7.368], [-0.0, 2.6, 7.366], [3.188, 2.598, 7.352], [3.189, 7.776, 7.369], [6.377, 7.774, 7.373], [6.377, 10.383, 9.121], [3.189, 10.381, 9.123], [3.188, 5.166, 9.192], [6.377, 5.165, 9.204], [6.378, 8.433, 9.209], [3.19, 8.433, 9.202], [3.188, 3.218, 9.184], [-0.001, 3.213, 9.214], [1.593, 0.573, 10.157], [4.782, 7.826, 10.177], [1.598, 7.83, 10.18], [4.784, 0.569, 10.158], [4.768, 2.553, 10.217], [1.607, 2.556, 10.218], [1.595, 5.849, 10.199], [4.782, 5.85, 10.193], [0.003, 0.141, 11.768], [3.183, 0.179, 11.777], [3.194, 5.867, 11.814], [-0.0, 5.864, 11.845], [6.371, 3.031, 12.362], [3.197, 3.03, 12.329], [4.76, 8.25, 12.801], [1.619, 8.255, 12.786], [1.567, 1.123, 13.84], [4.804, 1.114, 13.836], [1.64, 4.93, 13.893], [4.745, 4.928, 13.904], [3.198, 6.72, 15.182], [3.19, 9.755, 15.084], [-0.002, 6.659, 15.172], [0.001, 9.701, 15.05], [3.193, 3.005, 15.276], [-0.001, 3.059, 15.278], [1.587, 8.267, 16.856], [1.606, 4.816, 16.863], [1.582, 1.235, 16.761], [4.795, 8.309, 16.89], [4.775, 4.816, 16.867], [4.81, 1.218, 16.766], [-0.001, 6.53, 18.419], [0.011, 2.966, 18.389], [0.018, 10.05, 18.446], [3.192, 6.554, 18.422], [3.193, 2.952, 18.378], [3.18, 10.03, 18.446], [1.576, 8.358, 20.056], [1.614, 4.688, 19.958], [1.613, 1.344, 20.097], [4.807, 8.389, 20.004], [4.774, 4.653, 19.944], [4.786, 1.337, 20.118]]}}], "notes_on_the_results": {"notes": ["in its cell the two crystals have mixed, so the interface isn't abrupt: the barrier there is that of the mixed layer found, and not of the contact's own crystal and face, and the interface energy includes the heat of that reaction, as far as this thin cell and short search let it go", "the search could add or remove atoms at the chemical potentials given, as if from a reservoir, and the interface energy includes what that gained; had the two crystals been their only source, with pure elements left over, the same cells would give 1.26 J/m², or less if those elements reacted in turn"]}, "run_times": ["structure search with the learned potential PET-MAD (181 atoms): 665 s on 16 vCPUs (AMD EPYC).", "r²SCAN relaxation in our DFT code (181 atoms): 431 s on 16 vCPUs (Intel Xeon).", "r²SCAN single point in our DFT code (181 atoms): 2,804 s on 16 vCPUs (Intel Xeon)."]}